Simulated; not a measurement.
{"series": "Co(iPr-dad)* → Co(CH3CH(CH3)NCHCNCH(CH3)CH3)* + H* (iPr-dad is 1,4-diisopropyl-1,4-diazabutadiene, C8H16N2), on the clean faces of conductors", "what_changes": "the face", "about": "These values are gathered from the members' own records, and the series may have further members that aren't given here. A pair of members is compared in the methods that have both. The methods disagree on it if two put it in opposite orders, each by more than any stated margin, and it's otherwise too close to tell if one is within that margin. Signs are counted likewise. A percentage is null where the mean size is within the margin. Agreement between methods doesn't show that they're right.", "quantities": [{"quantity": "the reaction's energy, in eV", "methods_and_checks": ["Plane-wave PAW DFT. rev-vdW-DF2 made the structures and vibrations, from starts that learned potentials proposed, and r²SCAN+rVV10, optB88-vdW and RPBE are single points on those structures. optB88-vdW is close kin to rev-vdW-DF2, so their agreement shows little, and RPBE has no dispersion, so it binds large fragments too weakly. A star marks what is adsorbed. Each fragment is alone in its cell on a clean face, where a film that grows is crowded and rough. Energies are electronic, with no zero-point energy unless they say so. Against 9 binding energies of H, O and small molecules on Ru, Rh and Ir, derived from measurements, the mean absolute error was 0.33 eV (29% of the mean size) in rev-vdW-DF2, 0.49 (43%) in r²SCAN+rVV10, 0.33 (29%) in optB88-vdW and 0.29 (25%) in RPBE. In rev-vdW-DF2, all of them were too strong. RPBE's error is mostly that of NH₃ and two alkanes, which it binds too weakly or not at all. In rev-vdW-DF2, 7 differences between them of over 0.2 eV (0.61 on average) were 25% off, and 100% had the right sign. So rev-vdW-DF2 missed our pass mark (0.2 eV and 25%, with differences under 50% off and 85% right in sign). Trends between faces are barely tested. No measured case had a halogen, a precursor or a large ligand, or was on Mo or a compound. In all 26 whole reactions that were checked against tabulated enthalpies (of metal halides, carbonyls and RuO₄), all four methods put the way from the gaseous precursor to the film too far uphill, by a mean 1.6 to 1.9 eV a molecule (47% to 57% of the mean size). Their spread doesn't show this error, and how it's shared among the steps is unknown."], "members": [{"member": "CoSi(100)", "note": "Co(iPr-dad)* has a moment, but r²SCAN+rVV10 would make the whole slab a magnet. So that method ran without spin, and its energy includes rev-vdW-DF2's change with spin, of -0.02 eV. Co(CH3CH(CH3)NCHCNCH(CH3)CH3)* has a moment, but r²SCAN+rVV10 would make the whole slab a magnet. So that method ran without spin, and its energy includes rev-vdW-DF2's change with spin, of -0.00 eV.", "rev-vdW-DF2": -0.04, "r²SCAN+rVV10": -0.21, "optB88-vdW": 0.11, "RPBE": 0.23}, {"member": "CoSi₂(110)", "rev-vdW-DF2": 0.25, "r²SCAN+rVV10": 0.25, "optB88-vdW": 0.28, "RPBE": 0.06}, {"member": "CoSi₂(111)", "rev-vdW-DF2": -0.28, "r²SCAN+rVV10": -0.48, "optB88-vdW": -0.11, "RPBE": -0.34}], "agreement": {"margin": 0.05, "all methods but RPBE": {"on_each_member's_sign": {"agree": 2, "disagree": 1}, "on_each_pair's_order": {"agree": 3, "disagree": 0}}, "all methods": {"on_each_member's_sign": {"agree": 2, "disagree": 1}, "on_each_pair's_order": {"agree": 2, "disagree": 1}}, "r²SCAN+rVV10 against rev-vdW-DF2": {"on_each_member's_sign": {"agree": 2, "disagree": 0, "too_close_to_tell": 1}, "on_each_pair's_order": {"agree": 3, "disagree": 0}, "mean_difference": -0.123, "mean_absolute_difference_as_percent_of_the_mean_size": 64.9, "mean_absolute_difference_in_changes_between_members_as_percent_of_their_mean_size": 37.7}, "optB88-vdW against rev-vdW-DF2": {"on_each_member's_sign": {"agree": 2, "disagree": 0, "too_close_to_tell": 1}, "on_each_pair's_order": {"agree": 3, "disagree": 0}, "mean_difference": 0.117, "mean_absolute_difference_as_percent_of_the_mean_size": 61.4, "mean_absolute_difference_in_changes_between_members_as_percent_of_their_mean_size": 26.4}, "RPBE against rev-vdW-DF2": {"on_each_member's_sign": {"agree": 2, "disagree": 0, "too_close_to_tell": 1}, "on_each_pair's_order": {"agree": 2, "disagree": 1}, "mean_difference": 0.00667, "mean_absolute_difference_as_percent_of_the_mean_size": 91.2, "mean_absolute_difference_in_changes_between_members_as_percent_of_their_mean_size": 86.8}}}, {"quantity": "the barrier, as the rise from the reactants to the highest of them, the top and the products, in eV", "methods_and_checks": ["Plane-wave PAW DFT. rev-vdW-DF2 made the structures and vibrations, from starts that learned potentials proposed, and r²SCAN+rVV10, optB88-vdW and RPBE are single points on those structures. optB88-vdW is close kin to rev-vdW-DF2, so their agreement shows little, and RPBE has no dispersion, so it binds large fragments too weakly. A star marks what is adsorbed. Each fragment is alone in its cell on a clean face, where a film that grows is crowded and rough. Energies are electronic, with no zero-point energy unless they say so. Against 15 barriers of small molecules on Ru, Rh, Ir and NiAl, derived from measurements (three are those of functionals that match molecular beams, one of them RPBE), the mean absolute error was 0.41 eV (46% of the mean size) in rev-vdW-DF2, 0.50 (55%) in r²SCAN+rVV10, 0.35 (39%) in optB88-vdW and 0.16 (18%) in RPBE. On average rev-vdW-DF2 put the 7 from the gas 0.56 eV (77%) too low, the 5 splittings on the surface 0.29 eV (31%) too low and the 3 recombinations 0.28 eV (22%) too high. In rev-vdW-DF2, 29 differences between them of over 0.2 eV (0.87 on average) were 58% off, and 86% had the right sign. So rev-vdW-DF2 missed our pass mark (0.2 eV and 25%, with differences under 50% off and 85% right in sign). RPBE met it. Trends between faces are barely tested. No measured case had a halogen, a precursor or a large ligand, or was on Mo or a silicide. In all 26 whole reactions that were checked against tabulated enthalpies (of metal halides, carbonyls and RuO₄), all four methods put the way from the gaseous precursor to the film too far uphill, by a mean 1.6 to 1.9 eV a molecule (47% to 57% of the mean size). Their spread doesn't show this error, and how it's shared among the steps is unknown."], "members": [{"member": "CoSi(100)", "note": "Co(iPr-dad)* has a moment, but r²SCAN+rVV10 would make the whole slab a magnet. So that method ran without spin, and its energy includes rev-vdW-DF2's change with spin, of -0.02 eV. Co(CH3CH(CH3)NCHCNCH(CH3)CH3)* has a moment, but r²SCAN+rVV10 would make the whole slab a magnet. So that method ran without spin, and its energy includes rev-vdW-DF2's change with spin, of -0.00 eV. The top has a moment, but r²SCAN+rVV10 would make the whole slab a magnet. So that method ran without spin, and its energy includes rev-vdW-DF2's change with spin, of -0.00 eV. The top had the program's warning on its electronic state: unconfirmed state.", "rev-vdW-DF2": 0.68, "r²SCAN+rVV10": 0.62, "optB88-vdW": 0.73, "RPBE": 0.36}, {"member": "CoSi₂(110)", "rev-vdW-DF2": 0.81, "r²SCAN+rVV10": 0.89, "optB88-vdW": 0.88, "RPBE": 0.67}, {"member": "CoSi₂(111)", "rev-vdW-DF2": 1.0, "r²SCAN+rVV10": 0.89, "optB88-vdW": 1.17, "RPBE": 0.99}], "agreement": {"margin": 0.05, "all methods but RPBE": {"on_each_member's_sign": {"agree": 3, "disagree": 0}, "on_each_pair's_order": {"agree": 2, "disagree": 0, "too_close_to_tell": 1}}, "all methods": {"on_each_member's_sign": {"agree": 3, "disagree": 0}, "on_each_pair's_order": {"agree": 2, "disagree": 0, "too_close_to_tell": 1}}, "r²SCAN+rVV10 against rev-vdW-DF2": {"on_each_member's_sign": {"agree": 3, "disagree": 0}, "on_each_pair's_order": {"agree": 2, "disagree": 0, "too_close_to_tell": 1}, "mean_difference": -0.03, "mean_absolute_difference_as_percent_of_the_mean_size": 10.0, "mean_absolute_difference_in_changes_between_members_as_percent_of_their_mean_size": 59.4}, "optB88-vdW against rev-vdW-DF2": {"on_each_member's_sign": {"agree": 3, "disagree": 0}, "on_each_pair's_order": {"agree": 3, "disagree": 0}, "mean_difference": 0.0967, "mean_absolute_difference_as_percent_of_the_mean_size": 11.6, "mean_absolute_difference_in_changes_between_members_as_percent_of_their_mean_size": 37.5}, "RPBE against rev-vdW-DF2": {"on_each_member's_sign": {"agree": 3, "disagree": 0}, "on_each_pair's_order": {"agree": 3, "disagree": 0}, "mean_difference": -0.157, "mean_absolute_difference_as_percent_of_the_mean_size": 18.9, "mean_absolute_difference_in_changes_between_members_as_percent_of_their_mean_size": 96.9}}}]}